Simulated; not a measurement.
{"formula": "Ba3Sr2Ca4Mg3Si6O24", "space_group": "P3", "property": "band gap", "method": {"name": "HSE06, without phonons or spin–orbit coupling, but for the values that name the coupling", "program": "dft"}, "notes": ["Whether the gap is direct is left open, since the calculated cell is nearly 3 copies of a smaller one, whose bands it folds together."], "structure": {"cell": {"a": 5.449, "c": 20.647}, "sites": [["Ba", "1a", 0, 0, 0], ["Ba", "1a", 0, 0, 0.3302], ["Ba", "1a", 0, 0, 0.6644], ["Sr", "1b", "1/3", "2/3", 0.5495], ["Sr", "1b", "1/3", "2/3", 0.8856], ["Ca", "1b", "1/3", "2/3", 0.2184], ["Ca", "1c", "2/3", "1/3", 0.1121], ["Ca", "1c", "2/3", "1/3", 0.4425], ["Ca", "1c", "2/3", "1/3", 0.7766], ["Mg", "1a", 0, 0, 0.1661], ["Mg", "1a", 0, 0, 0.4961], ["Mg", "1a", 0, 0, 0.8317], ["Si", "1b", "1/3", "2/3", 0.0773], ["Si", "1b", "1/3", "2/3", 0.4047], ["Si", "1b", "1/3", "2/3", 0.741], ["Si", "1c", "2/3", "1/3", 0.2556], ["Si", "1c", "2/3", "1/3", 0.5881], ["Si", "1c", "2/3", "1/3", 0.9234], ["O", "1b", "1/3", "2/3", 0], ["O", "1b", "1/3", "2/3", 0.3272], ["O", "1b", "1/3", "2/3", 0.6637], ["O", "1c", "2/3", "1/3", 0.0013], ["O", "1c", "2/3", "1/3", 0.3335], ["O", "1c", "2/3", "1/3", 0.666], ["O", "3d", 0.1147, 0.3549, 0.1088], ["O", "3d", 0.1204, 0.3531, 0.7726], ["O", "3d", 0.123, 0.3534, 0.4369], ["O", "3d", 0.3502, 0.1978, 0.5558], ["O", "3d", 0.3499, 0.1989, 0.8913], ["O", "3d", 0.3551, 0.2391, 0.2238]], "relaxed_in": "r²SCAN", "starting_structure": "a calculated one from the Materials Project"}, "values": {"band_gap_eV": 6.8, "gap_type": null, "least_direct_gap_eV": null, "band_gap_with_spin_orbit_eV": 6.8}, "ground_state": {"method": "r²SCAN", "program": "dft", "energy_above_hull_meV_per_atom": 5, "band_gap_eV": 5.89, "magnetic_order": "none"}, "notes_on_the_results": {"notes": ["Spin–orbit coupling doesn't change the gap in r²SCAN on this structure, and so is taken not to change HSE06's."], "on_the_method": {"known_error": "In our tests on 19 crystals other than halides to which it gave over 6 eV, HSE06 missed the measured gap, mostly an edge of absorption, by 0.65 eV on average, and was usually too narrow."}}, "run_times": {"this_property": ["HSE06 single point with band energies (42 atoms, 16 k-points, bands at 3 k-points): 76 s on 16 vCPUs (AMD EPYC).", "r²SCAN+SOC single point with band energies (42 atoms, 36 k-points, with a search for the band edges over many further k-points): 2.8 min on 16 vCPUs (AMD EPYC).", "Together these used 65 vCPU-minutes.", "Of these, the runs added for a study of the band edges with spin–orbit coupling (methods run: r²SCAN+SOC) used 45 vCPU-minutes.", "A calculation may also rest on runs that weren't added for it."]}}